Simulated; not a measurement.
{"formula": "MgNiCoF6", "space_group": "P-31c", "property": "band gap", "method": {"name": "HSE06, without phonons or spin–orbit coupling", "program": "dft", "known_error": "In our tests on 44 magnetic insulators of 3d metals, HSE06 missed the measured gap, mostly an edge of absorption, by 0.7 eV on average, and was usually too wide."}, "notes": ["Excitations within a partly filled d shell can absorb light far below this gap.", "The remaining notes are on the crystal's structure and ground state.", "r²SCAN+U can choose the wrong magnetic order, or give one to a crystal that really has none."], "values": {"band_gap_eV": 5.22, "gap_type": "direct", "valence_top_at": "Γ", "conduction_bottom_at": "Γ", "least_direct_gap_eV": 5.22, "sizes_of_the_largest_moments_within_atomic_spheres_μB": {"Co": 2.65, "Ni": 1.78}}, "structure": {"cell": {"a": 5.116, "c": 8.71}, "sites": [["Mg", "2c", "1/3", "2/3", 0.25], ["Ni", "2b", 0, 0, 0], ["Co", "2d", "2/3", "1/3", 0.25], ["F", "12i", 0.0091, 0.3363, 0.1285]], "relaxed_in": "r²SCAN+U (U = 2.4 eV on Ni and 2.3 eV on Co)", "starting_structure": "a calculated one from the Alexandria database"}, "ground_state": {"method": "r²SCAN+U", "program": "dft", "energy_above_hull_meV_per_atom": 40, "band_gap_eV": 4.06, "magnetic_order": "ferrimagnetic"}, "notes_on_the_results": {"notes": ["Both edges belong to the minority spin."]}, "run_times": {"this_property": ["HSE06 single point with band energies (18 atoms, 48 k-points, bands at 2 k-points, spin-polarised): 51 s on 16 vCPUs (AMD EPYC)."]}}